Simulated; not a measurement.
{"material": "amorphous SiO₂/largely crystalline HfO₂ with an oxide layer of 75% Ga and 25% Te", "family": "dipole layers between amorphous silica and largely crystalline hafnia", "design": {"dopant": "Te", "codopant": "Ga", "share": 75}, "added_cations_1e14_per_cm2": {"Ga": 5.44, "Te": 1.81}, "method": "Learned potentials made this structure. NEP89 quenched the two films, and PET-MAD relaxed them, and then, with every mass set to 25 u, melted the middle of the stack at 5000 K, held it at 3200 K for 4.5 ps, cooled it to 1400 K in 9 ps and then to 100 K, and relaxed it. r²SCAN at 500 eV (PAW, Γ point, dipole correction) then relaxed it for up to 12 steps, towards 0.12 eV/Å. Atoms tagged 0 stayed where the potentials put them, and those tagged 2 moved as one body. The undoped stacks' and crystalline oxides' values were calculated beforehand in the DFT code, with the same PAW files. A threshold shift is the vacuum step of a blank, which is the same stack with a layer of HfO₂, less this stack's.", "check_against_measurements": "This method missed its check: for six elements, differences between mean shifts were 0.32 V off, where 0.25 was allowed and predicting no change gives 0.44. That supports a large change's direction, and not its size. The other quantities are unchecked. No measured shift was compared for Ga. No measured shift was compared for Te.", "limits": "There is no silicon channel, gate metal or fixed charge, and the layer was put at the interface by hand. The potentials have no explicit long-range electrostatics. PET-MAD's energies favour large dipoles more than r²SCAN's do, so it probably exaggerates differences between layers. The slab's free faces can set its gap. The melt's height is fixed by an assumed volume for each oxide, which the added thickness mostly repeats.", "note": "This is one small glass. Its step scatters from glass to glass by 0.6 to 1.2 V, depending on the layer, so only the mean of many is a prediction. A state's shares are as the DFT code divides it among the atoms, and another division would give other shares.", "zero_of_the_shifts": "The blank only adds HfO₂ to HfO₂, which should shift nothing, yet its vacuum step lies 0.26 ± 0.05 V from that of the stack with no layer, for an unknown cause. So the zero of these shifts is unsure by about that much, and those from the blank were mostly more negative than the measured ones. This layer's mean shift is negative from the blank and positive from the stack with no layer, so the calculation doesn't show which way it moves a threshold.", "threshold_shift_of_all_cells_V": {"mean": -0.071, "standard_error": 0.067, "cells": 128, "mean_from_the_stack_with_no_layer": 0.193}, "r2SCAN": {"vacuum_step_hafnia_less_silica_eV": -0.406, "slab_gap_eV": 3.64, "highest_filled_state_shares": {"Si": 0.01, "O": 0.94, "Hf": 0.02, "Ga": 0.03, "Te": 0.0}, "lowest_empty_state_shares": {"Si": 0.01, "O": 0.46, "Hf": 0.06, "Ga": 0.01, "Te": 0.45}, "threshold_shift_V": 0.01, "largest_force_left_eV_per_angstrom": 0.058, "dopants": {"Ga": {"effective_coordination_number": 4.56, "oxygen_bond_angstrom": 1.903, "share_of_its_oxygens_on_Si": 0.16, "share_of_its_oxygens_on_Hf": 0.84}, "Te": {"effective_coordination_number": 3.17, "oxygen_bond_angstrom": 1.908, "share_of_its_oxygens_on_Si": 0.29, "share_of_its_oxygens_on_Hf": 0.57}}, "Si_O_Si_bridges": 42, "oxygens_on_one_Si": 12, "O_O_bonds": 0}, "structure_from_the_learned_potentials": {"cell_angstrom": [10.5, 10.5, 30.0], "elements": "Si O O Si Si Si Si O O Si Si O Si O O O O O O Si O O Si O O O O Si O Si O Si O O O O O O Si O O O Si O Si O Si Si O Si O Si Si O O Si O O O O O O O Si O Si O O O O O O O O O O Hf O O O O O O Hf Hf O Hf Hf Hf Hf O Hf O O Hf Hf Hf O O O O O O Hf Hf O O O O O O O Hf O O Hf O O O O O Hf O Hf O O O O O O O Hf O Hf O Hf Hf O O O Hf O Hf Hf O Ga O O O O Ga Ga Ga O Ga O Te O O O O O Te O Ga", "tags": "111001111100101010001101100110101000101010111000011100101001101101110101111211211211111112111211211121221121112122111221211122121221121121112211111111111111111111111", "positions_angstrom": [[6.937, 9.729, 12.53], [4.918, 4.988, 10.432], [2.896, 9.275, 11.935], [3.596, 3.694, 6.642], [5.059, 10.08, 8.462], [8.162, 4.421, 12.07], [3.006, 0.218, 15.579], [8.229, 10.037, 11.593], [0.517, 2.717, 14.301], [1.832, 10.116, 12.79], [6.963, 6.134, 8.229], [6.933, 4.547, 8.52], [9.71, 9.61, 11.08], [4.485, 0.013, 5.252], [2.216, 9.87, 14.362], [4.47, 0.942, 7.766], [3.311, 2.966, 10.585], [0.477, 1.61, 7.909], [4.698, 9.013, 7.314], [1.615, 8.083, 7.101], [1.078, 3.453, 11.864], [9.899, 5.894, 9.416], [4.222, 6.594, 6.595], [3.111, 3.299, 13.552], [8.148, 3.564, 10.713], [10.227, 4.294, 7.251], [6.672, 10.283, 8.629], [4.217, 8.939, 11.098], [6.807, 4.093, 12.953], [5.058, 1.201, 6.249], [8.394, 5.968, 11.676], [3.952, 9.093, 5.85], [10.098, 0.002, 9.785], [4.401, 7.62, 5.314], [2.312, 8.982, 5.892], [0.42, 6.954, 7.029], [4.586, 0.587, 15.634], [8.428, 6.353, 7.527], [4.529, 3.562, 9.718], [5.656, 6.439, 7.337], [1.978, 1.182, 12.558], [4.059, 3.789, 8.19], [6.952, 3.918, 14.56], [4.028, 5.992, 12.831], [7.252, 3.248, 9.424], [4.502, 2.638, 5.798], [7.608, 0.792, 7.73], [0.862, 3.185, 7.726], [8.03, 2.126, 8.601], [8.789, 6.729, 10.306], [9.717, 0.722, 16.125], [1.974, 3.908, 10.619], [9.959, 5.845, 7.768], [2.048, 3.235, 6.626], [9.581, 8.074, 10.649], [10.395, 0.1, 8.163], [7.303, 6.97, 9.598], [1.39, 3.783, 9.153], [3.802, 5.15, 5.994], [4.243, 9.883, 9.804], [5.619, 9.152, 11.848], [8.996, 0.065, 7.301], [1.787, 7.35, 16.031], [3.881, 5.97, 11.214], [0.916, 9.347, 7.902], [1.679, 2.642, 13.152], [5.82, 2.613, 9.844], [4.131, 7.425, 10.599], [6.688, 1.162, 6.414], [2.389, 5.463, 10.841], [2.917, 7.122, 7.51], [0.309, 9.706, 12.317], [0.923, 7.495, 20.364], [1.066, 6.002, 18.345], [9.03, 7.766, 20.887], [6.763, 0.31, 24.748], [10.075, 4.597, 14.763], [9.261, 2.869, 19.599], [8.693, 6.087, 23.108], [0.546, 9.334, 18.486], [5.648, 9.787, 18.507], [9.957, 4.046, 22.367], [3.459, 5.031, 19.797], [9.952, 7.632, 18.864], [2.21, 0.082, 18.897], [6.252, 1.57, 19.879], [5.589, 0.971, 17.298], [4.724, 8.411, 19.811], [0.019, 2.365, 21.227], [5.291, 5.887, 23.618], [5.49, 3.078, 17.691], [5.639, 2.357, 21.699], [3.87, 2.532, 20.596], [3.604, 9.478, 23.576], [7.182, 10.284, 19.916], [10.361, 6.031, 21.754], [7.63, 7.665, 22.402], [6.516, 3.914, 20.37], [1.201, 3.706, 20.219], [0.764, 1.45, 18.129], [6.676, 4.888, 24.592], [3.705, 1.282, 18.222], [0.396, 7.588, 22.872], [5.523, 9.929, 23.558], [3.761, 3.266, 18.695], [6.494, 8.564, 20.808], [7.437, 2.753, 22.658], [3.56, 10.032, 20.473], [4.554, 8.379, 15.269], [5.822, 6.592, 18.833], [2.015, 2.55, 22.493], [3.931, 5.862, 16.534], [2.768, 0.622, 22.321], [6.089, 7.957, 23.728], [9.715, 7.104, 16.877], [6.123, 5.598, 16.95], [3.606, 7.444, 21.208], [6.409, 0.342, 21.941], [4.649, 4.174, 22.595], [8.466, 9.033, 18.49], [3.537, 6.618, 24.12], [2.897, 4.085, 21.638], [7.676, 1.236, 18.002], [3.657, 4.932, 14.415], [8.572, 9.344, 23.019], [9.916, 0.878, 22.463], [7.04, 10.28, 15.941], [8.928, 2.474, 24.697], [10.209, 3.644, 16.638], [1.864, 5.713, 22.086], [4.484, 1.364, 23.144], [0.097, 4.105, 18.597], [7.532, 4.669, 18.113], [8.205, 1.002, 23.579], [6.858, 7.163, 16.251], [10.205, 9.45, 21.781], [8.33, 4.129, 23.793], [3.29, 7.815, 18.499], [1.324, 0.798, 20.629], [6.381, 6.127, 21.807], [2.487, 7.746, 22.876], [1.482, 9.677, 22.624], [9.542, 0.275, 18.109], [7.177, 5.672, 19.955], [9.145, 0.19, 20.251], [2.432, 6.585, 19.725], [5.535, 4.452, 15.18], [7.133, 2.389, 15.194], [6.59, 0.659, 13.253], [2.69, 9.782, 16.895], [6.339, 8.582, 15.269], [7.354, 2.907, 18.933], [3.446, 8.032, 16.626], [7.402, 8.759, 13.754], [0.618, 2.019, 16.177], [1.727, 4.972, 15.095], [0.066, 7.953, 15.439], [9.386, 5.63, 19.739], [2.136, 3.792, 17.673], [8.064, 4.817, 15.289], [10.224, 6.584, 14.241], [9.307, 3.981, 13.076], [8.017, 0.781, 14.624], [2.298, 1.63, 15.717], [2.088, 5.496, 16.839]]}, "structure_after_r2SCAN": {"cell_angstrom": [10.5, 10.5, 30.0], "elements": "Si O O Si Si Si Si O O Si Si O Si O O O O O O Si O O Si O O O O Si O Si O Si O O O O O O Si O O O Si O Si O Si Si O Si O Si Si O O Si O O O O O O O Si O Si O O O O O O O O O O Hf O O O O O O Hf Hf O Hf Hf Hf Hf O Hf O O Hf Hf Hf O O O O O O Hf Hf O O O O O O O Hf O O Hf O O O O O Hf O Hf O O O O O O O Hf O Hf O Hf Hf O O O Hf O Hf Hf O Ga O O O O Ga Ga Ga O Ga O Te O O O O O Te O Ga", "tags": "111001111100101010001101100110101000101010111000011100101001101101110101111211211211111112111211211121221121112122111221211122121221121121112211111111111111111111111", "positions_angstrom": [[7.024, 9.695, 12.614], [4.89, 5.019, 10.445], [3.14, 9.444, 12.108], [3.596, 3.694, 6.642], [5.059, 10.08, 8.462], [8.13, 4.47, 12.087], [2.939, 0.348, 15.679], [8.377, 10.048, 11.776], [0.454, 2.822, 14.35], [1.925, 10.172, 12.856], [6.963, 6.134, 8.229], [6.933, 4.547, 8.52], [9.793, 9.603, 11.113], [4.485, 0.013, 5.252], [2.201, 9.957, 14.457], [4.47, 0.942, 7.766], [3.302, 2.983, 10.597], [0.477, 1.61, 7.909], [4.698, 9.013, 7.314], [1.615, 8.083, 7.101], [1.038, 3.453, 11.86], [9.877, 5.9, 9.42], [4.222, 6.594, 6.595], [3.035, 3.4, 13.6], [8.114, 3.574, 10.747], [10.227, 4.294, 7.251], [6.672, 10.283, 8.629], [4.332, 8.97, 11.153], [6.802, 4.122, 12.999], [5.058, 1.201, 6.249], [8.297, 6.013, 11.649], [3.952, 9.093, 5.85], [10.104, -0.003, 9.791], [4.401, 7.62, 5.314], [2.312, 8.982, 5.892], [0.42, 6.954, 7.029], [4.511, 0.741, 15.755], [8.428, 6.353, 7.527], [4.517, 3.586, 9.728], [5.656, 6.439, 7.337], [1.936, 1.244, 12.651], [4.059, 3.789, 8.19], [6.88, 3.992, 14.613], [4.005, 6.019, 12.872], [7.249, 3.25, 9.436], [4.502, 2.638, 5.798], [7.608, 0.792, 7.73], [0.862, 3.185, 7.726], [8.03, 2.126, 8.601], [8.765, 6.755, 10.294], [9.628, 0.889, 16.241], [1.955, 3.908, 10.632], [9.959, 5.845, 7.768], [2.048, 3.235, 6.626], [9.578, 8.084, 10.653], [10.395, 0.1, 8.163], [7.292, 7.011, 9.567], [1.39, 3.783, 9.153], [3.802, 5.15, 5.994], [4.292, 9.879, 9.831], [5.81, 9.078, 11.779], [8.996, 0.065, 7.301], [1.73, 7.482, 16.115], [3.855, 5.988, 11.254], [0.916, 9.347, 7.902], [1.614, 2.713, 13.2], [5.807, 2.634, 9.848], [4.074, 7.464, 10.678], [6.688, 1.162, 6.414], [2.368, 5.462, 10.878], [2.917, 7.122, 7.51], [0.484, 9.643, 12.262], [0.849, 7.641, 20.46], [0.978, 6.17, 18.409], [8.976, 7.986, 21.018], [6.681, 0.514, 24.86], [10.03, 4.703, 14.798], [9.185, 3.047, 19.71], [8.611, 6.291, 23.219], [0.468, 9.518, 18.64], [5.555, 9.968, 18.627], [9.875, 4.25, 22.478], [3.378, 5.216, 19.906], [9.87, 7.826, 18.964], [2.132, 0.268, 19.016], [6.17, 1.764, 19.978], [5.5, 1.144, 17.412], [4.654, 8.564, 19.913], [-0.047, 2.572, 21.359], [5.208, 6.091, 23.729], [5.384, 3.293, 17.767], [5.553, 2.561, 21.81], [3.781, 2.726, 20.719], [3.521, 9.682, 23.687], [7.096, 10.47, 20.036], [10.281, 6.232, 21.866], [7.547, 7.869, 22.513], [6.42, 4.091, 20.486], [1.108, 3.925, 20.329], [0.692, 1.626, 18.232], [6.593, 5.092, 24.703], [3.634, 1.469, 18.337], [0.313, 7.792, 22.983], [5.441, 10.133, 23.669], [3.682, 3.446, 18.807], [6.408, 8.754, 20.922], [7.355, 2.957, 22.77], [3.467, 10.201, 20.565], [4.525, 8.523, 15.409], [5.742, 6.738, 18.942], [1.933, 2.754, 22.604], [3.868, 5.966, 16.637], [2.685, 0.826, 22.432], [6.006, 8.162, 23.839], [9.643, 7.37, 16.962], [6.006, 5.676, 17.077], [3.534, 7.635, 21.322], [6.326, 0.546, 22.052], [4.567, 4.378, 22.706], [8.381, 9.224, 18.612], [3.454, 6.822, 24.231], [2.815, 4.291, 21.754], [7.589, 1.407, 18.106], [3.596, 5.01, 14.478], [8.49, 9.548, 23.131], [9.834, 1.082, 22.574], [6.982, 10.383, 16.025], [8.846, 2.678, 24.809], [10.167, 3.808, 16.718], [1.782, 5.917, 22.197], [4.401, 1.568, 23.256], [0.016, 4.286, 18.694], [7.468, 4.804, 18.224], [8.123, 1.207, 23.69], [6.793, 7.196, 16.337], [10.119, 9.652, 21.906], [8.247, 4.334, 23.904], [3.222, 7.968, 18.594], [1.259, 1.019, 20.738], [6.316, 6.318, 21.908], [2.404, 7.95, 22.987], [1.4, 9.881, 22.735], [9.458, 0.459, 18.231], [7.094, 5.834, 20.066], [9.05, 0.387, 20.374], [2.348, 6.757, 19.804], [5.483, 4.574, 15.224], [6.974, 2.448, 15.235], [6.571, 0.617, 13.303], [2.61, 9.932, 17.006], [6.317, 8.657, 15.395], [7.298, 3.072, 19.058], [3.372, 8.183, 16.723], [7.408, 8.762, 13.89], [0.543, 2.166, 16.277], [1.68, 5.09, 15.165], [0.029, 8.102, 15.5], [9.298, 5.83, 19.846], [2.06, 3.953, 17.784], [8.045, 4.825, 15.323], [10.166, 6.702, 14.358], [9.333, 4.145, 13.064], [7.929, 0.879, 14.705], [2.206, 1.749, 15.793], [2.018, 5.632, 16.911]]}, "run_times": ["melt and quench of 2 cells with the learned potential PET-MAD, 64 runs (165 atoms): 2,039 to 6,008 s each on 4 vCPUs (AMD EPYC, Intel Xeon).", "r²SCAN relaxation, 128 runs (165 atoms): 120 to 684 s each on 16 vCPUs (AMD EPYC, Intel Xeon).", "HSE06 single point, 4 runs (165 atoms): 611 to 783 s each on 16 vCPUs (AMD EPYC)."]}